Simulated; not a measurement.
{"formula": "CuAg6Au12", "space_group": "R-3", "property": "orbital make-up of the electronic states", "method": {"name": "r²SCAN, with Löwdin's projections of the states", "program": "our DFT code", "known_error": "In our tests on 61 crystals, our DFT code and VASP agreed within 0.05 eV on a centre and 1 point on a share nine times in ten, but another choice of orbitals often changes a share by 10 to 60% of itself, and typically moves a centre by 0.1 eV, or by 0.3 for an early metal's d and 0.7 for a metal's p."}, "notes": ["Our DFT code projects the states on free atoms' orbitals, made orthogonal by Löwdin's method, and our own script averages over energy, so counts and shares are approximate.", "A shell's centre is the mean energy of the middle 80% of its filled states, over all its element's atoms, and its marks are the means around their 10% and 90% points. Its count includes its share of the bonds, so a formally empty shell has one too.", "Energies are from the Fermi level, and states are counted down to −12 eV. A shell may have gaps between its marks, so its centre is a mean and needn't be a level. Weight in a distant band can pull a mark far out, and the centre too.", "Densities of states are of both spins, and are converged to about 5%, except beside narrow peaks and in dips. Those at the Fermi level are averaged over about 0.1 eV, so beside a steep edge they take in its tail.", "These states are calculated without spin–orbit coupling, which would split Au 5d."], "caution": "Some of these results are doubtful; see the notes after them.", "values": {"filled_shells": {"Cu 3d": {"electrons_per_atom": 9.8, "centre_eV": -2.29, "lower_mark_eV": -3.9, "upper_mark_eV": -1.9}, "Ag 4d": {"electrons_per_atom": 9.9, "centre_eV": -4.68, "lower_mark_eV": -6.2, "upper_mark_eV": -3.0}, "Au 5d": {"electrons_per_atom": 9.8, "centre_eV": -4.35, "lower_mark_eV": -6.4, "upper_mark_eV": -2.4}}, "states_at_the_fermi_level_per_eV_per_atom": 0.28, "mean_states_per_eV_per_atom_in_ranges_from_the_fermi_level": {"−1.5 to 0 eV": 0.26, "−0.3 to 0 eV": 0.28, "0 to 0.3 eV": 0.27, "0 to 1.5 eV": 0.26}, "shares_at_the_fermi_level_percent": {"Au 5d": 20, "Ag 4d": 5, "Cu 3d": 2, "the rest": 74}, "states_at_the_fermi_level_per_eV_per_atom_of_its_element": {"Cu 3d": 0.087, "Ag 4d": 0.044, "Au 5d": 0.087}}, "structure": {"cell": {"a": 12.562, "c": 7.152}, "sites": [["Cu", "3a", 0, 0, 0], ["Ag", "18f", 0.0178, 0.139, 0.6668], ["Au", "18f", 0.0346, 0.2809, 0.3313], ["Au", "18f", 0.0762, 0.5625, 0.668]], "relaxed_in": "r²SCAN", "starting_structure": "a calculated one from the Alexandria database"}, "ground_state": {"method": "r²SCAN", "program": "our DFT code", "energy_above_hull_meV_per_atom": 33, "magnetic_order": "none"}, "notes_on_the_results": {"notes": ["Within 1.5 eV of the Fermi level the density of states, per eV and atom and averaged over about 0.1 eV, is highest (0.29) at the lower end of that range. Within 1.5 eV of the Fermi level it is lowest (0.24) at +0.60 eV.", "The rest of the states lies in shells that aren't named, such as most elements' outer s, or in no orbital, as between the atoms. At the Fermi level it is so large that the named shells are a poor description. Most metals' empty p shells aren't projected on, so their neighbours' counts and shares take in part of that weight."]}, "run_times": {"this_property": ["Our DFT code, r²SCAN single point with density of states (19 atoms, 6×6×6 k-mesh, 11×11×11 k-mesh for the density of states): 82 s on 16 vCPUs (Intel Xeon)."]}}